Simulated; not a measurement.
{"material": "P-3m1 Mg(OH)₂(0001) on Im-3m Fe(110)", "what": "A dielectric film's permittivity, and the inverse capacitance of its ideal interface, calculated in r²SCAN+rVV10", "check_against_measurements": "The interface capacitance from this method failed its check against measurements, so it is only an ideal, abrupt interface's and shouldn't be taken for a real device's. On six measured capacitors it did worse than guessing, being about 60 m²/F too low for two of amorphous Al₂O₃, for which sapphire stood in, and from 7 too low to 9 too high for the others. The permittivities were far better than guessing, but also missed the bars that were set beforehand: the static one through a few crystals with soft modes, and the electronic one narrowly.", "cell": {"method": "Both lattices are from r²SCAN+rVV10 in VASP, and the electrode is strained to fit the film. This is the pair's smallest fit, whose faces needn't be those that would grow. The learned potential PET-MAD, with D3's dispersion, relaxed 32 placings and chose the endings and how the two lie. The potential has no spin, so it held the electrode rigid, with stand-ins for any Fe or Co. r²SCAN+rVV10 in our DFT code then relaxed the stack to 0.01 eV/Å, within any symmetry that it nearly had, and with the electrode's last 3 Å held where that potential left it. In DFT the electrode started as a ferromagnet. It wasn't searched for unstable modes, and nothing tests whether the two would react.", "film": {"bulk_lattice_lengths_A": [3.12, 3.12, 4.574], "atoms": 150, "thickness_between_outer_atoms_A": 22.4, "plane_at_the_interface_before_relaxing": "6 H"}, "electrode": {"bulk_lattice_lengths_A": [2.855, 2.855, 2.855], "atoms": 45, "thickness_between_outer_atoms_A": 8.8, "plane_at_the_interface_before_relaxing": "9 Fe", "strain_in_the_plane": "+1.7% and −4.1%"}, "shortest_distance_across": "2.01 Å, from the electrode's Fe to the film's O"}, "definitions": "The permittivity is along the film's normal. For a film of thickness t, 1/C per area is t/(ε ε₀) plus this one interface's inverse capacitance, and a capacitor's other interface adds its own. t counts from where the film would begin if all its atoms had the density of its middle, and each Å by which that plane is moved into the film adds 11.29/ε m²/F. A negative value only means that the film acts thinner than t. The added oxide thickness is the same quantity in Å of SiO₂. The electrode's imperfect screening is included. A small part of that, the Fermi level's rise within its bands, was worked out from its levels outside the program. Here t counts from 1.18 Å above the electrode's highest atom. Our DFT code's own output counts t from the input's dielectric_boundary, midway between the two sides, and lacks that small part, so it prints another value.", "with_relaxed_ions": {"method": "r²SCAN+rVV10, on 4×3 k-points with 0.15 eV of Gaussian smearing. A charged sheet over the film draws in 3×10¹² electrons per cm², and the values come from a straight line through the potential's change in the film. The ions relax in its field, at 0 K, with the film free along its normal and in shear but clamped in its plane. Constant forces cancel those that the first relaxation left.", "program": "Our DFT code (PAW, 500 eV)", "known_error": "The permittivity was a median of 4% from measurements at room temperature, on 39 crystals, but four of the five measured above 30 came out 18 to 110% too high. The inverse capacitance failed its check, and in trials on about 40 stacks a thicker film, a tighter relaxation or an electrode's finer k-mesh moved it by up to 0.8 m²/F, but for one that then fell into another structure.", "moment_of_the_cell_bohr_magnetons": 122.4, "errors_from_the_lines_bend_and_any_leak_alone": {"permittivity": 0.01, "inverse_capacitance_m2_per_F": 0.1}, "static_permittivity": 4.08, "inverse_interface_capacitance_m2_per_F": -1.4, "added_oxide_thickness_A": -0.5}, "with_frozen_ions": {"method": "r²SCAN+rVV10, on 4×3 k-points with 0.15 eV of Gaussian smearing. A charged sheet over the film draws in 3×10¹² electrons per cm², and the values come from a straight line through the potential's change in the film. The ions are frozen.", "program": "Our DFT code (PAW, 500 eV)", "known_error": "The permittivity was 5% too high on average, against 36 measured crystals. This inverse capacitance wasn't compared with measurements. A k-mesh twice as fine moved it by up to 0.3 m²/F on ten electrodes. VASP repeated it within 0.5 on five of the six stacks that had a value in both codes.", "moment_of_the_cell_bohr_magnetons": 122.4, "errors_from_the_lines_bend_and_any_leak_alone": {"permittivity": 0.002, "inverse_capacitance_m2_per_F": 0.04}, "electronic_permittivity": 2.56, "inverse_interface_capacitance_m2_per_F": 0.9, "added_oxide_thickness_A": 0.3}, "bulk_crystal": {"method": "The dielectric response of the film's bulk crystal in r²SCAN+rVV10, along the film's normal, at 0 K and in a fixed cell", "program": "our DFT code", "known_error": "Against measurements, the electronic value was 5% too high on average (41 crystals). The static one was a median of 5% off (43), but up to 60% too high where a mode is soft, and over three times too high in rutile.", "pressure_at_this_lattice_GPa": 1.1, "static_permittivity": 4.1, "electronic_permittivity": 2.56}, "structure": {"about": "As relaxed above. The first 150 atoms are the film's.", "cell_in_the_plane_A": [[-6.239, 0.0], [1.56, -8.105]], "symbols": "H O Mg O H H O Mg O H H O Mg O H H O Mg O H H O Mg O H H O Mg O H H O Mg O H H O Mg O H H O Mg O H H O Mg O H H O Mg O H H O Mg O H H O Mg O H H O Mg O H H O Mg O H H O Mg O H H O Mg O H H O Mg O H H O Mg O H H O Mg O H H O Mg O H H O Mg O H H O Mg O H H O Mg O H H O Mg O H H O Mg O H H O Mg O H H O Mg O H H O Mg O H H O Mg O H Fe Fe Fe Fe Fe Fe Fe Fe Fe Fe Fe Fe Fe Fe Fe Fe Fe Fe Fe Fe Fe Fe Fe Fe Fe Fe Fe Fe Fe Fe Fe Fe Fe Fe Fe Fe Fe Fe Fe Fe Fe Fe Fe Fe Fe", "positions_A": "-1.75 -4.70 38.77; -1.76 -4.70 37.81; -3.33 -5.60 36.79; -3.33 -3.80 35.75; -3.33 -3.85 34.79; -1.73 -4.71 34.16; -1.76 -4.70 33.20; -3.33 -5.61 32.18; -3.33 -3.81 31.12; -3.33 -3.88 30.17; -1.71 -4.72 29.54; -1.76 -4.71 28.58; -3.33 -5.61 27.57; -3.33 -3.81 26.51; -3.32 -3.92 25.55; -1.68 -4.74 24.92; -1.76 -4.71 23.96; -3.33 -5.62 22.96; -3.33 -3.82 21.90; -3.32 -3.96 20.95; -1.61 -4.77 20.38; -1.74 -4.72 19.43; -3.25 -5.61 18.44; -3.36 -3.89 17.34; -3.22 -3.77 16.39; -3.32 -2.01 38.77; -3.33 -2.00 37.82; -4.89 -2.90 36.79; -4.89 -1.10 35.74; -4.86 -1.14 34.78; -3.30 -2.05 34.16; -3.33 -2.01 33.20; -4.89 -2.90 32.16; -4.88 -1.10 31.12; -4.83 -1.16 30.16; -3.29 -2.08 29.55; -3.33 -2.01 28.59; -4.89 -2.91 27.55; -4.88 -1.11 26.50; -4.81 -1.17 25.55; -3.29 -2.12 24.93; -3.33 -2.02 23.98; -4.89 -2.91 22.93; -4.88 -1.11 21.88; -4.74 -1.18 20.93; -3.31 -2.17 20.35; -3.35 -2.02 19.40; -4.90 -2.92 18.30; -4.89 -1.13 17.29; -4.77 -1.12 16.33; -4.91 -4.70 38.77; -4.89 -4.70 37.82; -0.21 -5.60 36.77; -0.21 -3.80 35.74; -0.21 -3.75 34.78; -4.93 -4.70 34.16; -4.89 -4.70 33.20; -0.21 -5.60 32.14; -0.21 -3.80 31.11; -0.22 -3.72 30.15; -4.96 -4.69 29.54; -4.90 -4.71 28.58; -0.21 -5.61 27.52; -0.21 -3.80 26.49; -0.23 -3.69 25.54; -4.99 -4.68 24.92; -4.90 -4.71 23.97; -0.21 -5.61 22.89; -0.21 -3.80 21.87; -0.23 -3.60 20.93; -5.07 -4.73 20.24; -4.91 -4.78 19.30; -0.27 -5.61 18.21; -0.25 -3.79 17.32; -0.36 -3.67 16.37; -0.22 -1.99 38.77; -0.21 -2.00 37.81; -1.77 -2.90 36.78; -1.77 -1.10 35.74; -1.80 -1.06 34.78; -0.23 -1.95 34.16; -0.21 -2.00 33.20; -1.77 -2.90 32.15; -1.77 -1.10 31.12; -1.82 -1.05 30.16; -0.24 -1.92 29.53; -0.21 -2.00 28.58; -1.77 -2.91 27.54; -1.77 -1.10 26.50; -1.84 -1.05 25.54; -0.24 -1.89 24.91; -0.21 -2.00 23.96; -1.77 -2.91 22.92; -1.78 -1.11 21.88; -1.87 -1.07 20.93; -0.19 -1.83 20.33; -0.21 -2.02 19.39; -1.79 -2.92 18.37; -1.79 -1.15 17.30; -1.82 -1.33 16.35; -0.20 -7.39 38.77; -0.21 -7.40 37.81; -3.33 -0.20 36.79; -1.77 -6.50 35.74; -1.80 -6.52 34.78; -0.19 -7.36 34.15; -0.20 -7.40 33.19; -3.33 -0.20 32.17; -1.77 -6.51 31.12; -1.81 -6.53 30.16; -0.18 -7.35 29.53; -0.20 -7.40 28.57; -3.33 -0.20 27.56; -1.78 -6.51 26.51; -1.83 -6.56 25.55; -0.15 -7.34 24.91; -0.20 -7.41 23.95; -3.33 -0.21 22.95; -1.78 -6.52 21.89; -1.84 -6.61 20.94; -0.06 -7.32 20.20; -0.17 -7.41 19.24; -3.34 -0.24 18.29; -1.84 -6.53 17.33; -1.93 -6.52 16.36; -3.34 -7.42 38.77; -3.33 -7.41 37.82; -6.45 -0.20 36.78; -4.89 -6.50 35.74; -4.86 -6.49 34.78; -3.35 -7.45 34.16; -3.33 -7.41 33.20; -0.21 -0.20 32.15; -4.88 -6.50 31.12; -4.84 -6.48 30.16; -3.36 -7.48 29.55; -3.33 -7.42 28.59; -0.21 -0.20 27.52; -4.88 -6.50 26.50; -4.82 -6.46 25.54; -3.38 -7.50 24.93; -3.34 -7.42 23.97; -0.21 -0.21 22.89; -4.88 -6.51 21.87; -4.80 -6.42 20.92; -3.50 -7.53 20.27; -3.39 -7.43 19.32; -4.89 -8.38 18.23; -4.99 -6.37 16.80; -4.65 -5.46 16.66; 0.15 -1.28 6.00; 0.41 -2.64 8.05; 0.14 -1.27 10.11; 0.40 -2.63 12.14; 0.12 -1.33 14.19; -2.11 -0.38 6.00; -1.85 -1.73 8.05; -2.11 -0.38 10.09; -1.85 -1.73 12.13; -2.12 -0.35 14.13; -3.84 -2.19 6.00; -3.58 -3.54 8.05; -3.84 -2.19 10.08; -3.58 -3.54 12.13; -3.83 -2.16 14.14; 0.67 -3.99 6.00; 0.93 -5.34 8.05; 0.67 -4.00 10.10; 0.94 -5.38 12.23; 0.69 -3.95 14.16; -1.59 -3.09 6.00; -1.33 -4.44 8.05; -1.59 -3.08 10.08; -1.32 -4.44 12.11; -1.60 -3.13 14.12; -3.32 -4.89 6.00; -3.06 -6.24 8.05; -3.32 -4.89 10.09; -3.05 -6.24 12.12; -3.31 -4.93 14.11; 1.19 -6.69 6.00; 1.45 -8.04 8.05; 1.19 -6.69 10.12; 1.43 -8.00 12.25; 1.18 -6.69 14.82; -1.07 -5.79 6.00; -0.81 -7.14 8.05; -1.06 -5.79 10.08; -0.82 -7.14 12.12; -1.03 -5.79 14.12; -2.80 -7.59 6.00; -4.10 -0.83 8.05; -2.80 -7.59 10.08; -4.11 -0.84 12.12; -2.83 -7.59 14.13"}, "run_times": ["structure search with the learned potential PET-MAD and D3 (195 atoms): 547 s on 16 vCPUs (AMD EPYC).", "r²SCAN+rVV10 relaxation of the stack in our DFT code (195 atoms): 1,100 s on 60 vCPUs (Intel Xeon).", "r²SCAN+rVV10 gating of the stack with frozen ions in our DFT code (195 atoms): 1,016 s on 32 vCPUs (AMD EPYC).", "r²SCAN+rVV10 gating of the stack with relaxed ions in our DFT code (195 atoms): 3,059 s on 60 vCPUs (Intel Xeon).", "r²SCAN+rVV10 dielectric response of the bulk crystal in our DFT code (5 atoms): 28 s on 16 vCPUs (AMD EPYC)."]}